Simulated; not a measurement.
{"property": "migration barrier of a dopant or an impurity", "host": "HfO2", "host_structure": "polar orthorhombic", "guest": "As", "defect": "interstitial As", "charge": -1, "unpaired_electrons": 0, "choice_of_charge": "A rough first look in r²SCAN tried the charges +5, +3, +1 and −1. This one was taken as the lowest of those over part of the gap. It needn't be the stable one at a given Fermi level.", "definition": "The highest point of the lowest path that was found on which the guest can travel without end in at least one direction, counted from the defect's lowest form (a form is a relaxed local minimum), at a fixed charge and spin. As for diffusion in equilibrium, the path needn't pass through that form, though a guest that starts there has to get out of it first. The guest may take a host atom's site while that atom stays beside it (within 3.3 Å for the lowest form, unless the path has a lower one, and about 4.7 Å on the way, or 0.3 Å more in the larger cell). It leaves out the energy to form the defect, and any trapping at others.", "method": "Plane-wave PAW DFT in our DFT code, on the host's r²SCAN lattice, with the supercell fixed and all atoms free. Forms were relaxed from many starts and joined by climbing-image elastic bands, in r²SCAN at 420 eV, in 96 sites with one mean-value k-point. The search then went on from its low forms and hops in 288 sites with the Γ point. In all it took 133 relaxations and 142 bands in r²SCAN. r²SCAN's barrier is from single points on the deciding structures, at 520 eV with one mean-value k-point. HSE06's adds to each of those the change from r²SCAN to HSE06 in the 96-site cell, where both relaxed the forms and the bands. HSE06 had no search of its own. The barrier has no spin polarisation. Single points at 420 eV, with the searches' k-points, then tested the lowest form and the highest saddle against r²SCAN's triplet and, if that lay under 2.5 eV above, against a start with opposite spins. Warnings about magnetism can come from those. A charged cell has a uniform background, and no correction, which would nearly cancel in a barrier. There is no zero-point, thermal, spin–orbit or added dispersion term.", "known_errors": "Against measured barriers of interstitials, r²SCAN missed 13 in covalent semiconductors, mostly silicon, by 0.11 eV on average (at worst 0.75 too low); 5 of H, Li and He in TiO₂, SnO₂ and In₂O₃ by 0.42 eV on average (at worst 1.15 too low); and 10 loosely measured ones, most in nitrides, by 0.43 eV on average (at worst 1.15 too low). HSE06 did about as well. None was of a halogen or in HfO₂, ZrO₂ or Al₂O₃, and a measured barrier can include trapping or be along a harder direction. The search can miss a lower form or path. A second one, with other random starts and twice the effort, moved 3 of 97 barriers by over 0.1 eV. VASP, on the same structures, came within 0.02 eV of 18 r²SCAN barriers of closed-shell defects in hosts with a gap, on average, and 0.11 at worst.", "migration_barrier_eV": {"r2SCAN": 0.56, "HSE06": 0.61}, "r2SCAN_barrier_is_for_travel": "along [1 0 0]", "directions": {"about": "These are r²SCAN's as relaxed, and those by extent count from form A. Directions and planes are in the conventional cell, and stand for their equivalents, which together may span more dimensions than one path does. All but the lowest had a lighter search, and so are upper bounds.", "r2SCAN_barriers_by_extent_of_travel_eV": {"along [1 0 0]": 0.56, "within the (0 1 0) plane": 1.27, "in all three dimensions": 2.08}}, "path": {"about": "Structures and energies here are r²SCAN's as relaxed, before the final single points, and energies count from form A. A letter stands for all of a form's copies by symmetry, and a hop may be taken either way. Up to five of the lowest forms are listed, with those on the path. Other atoms than those named may lie well off their sites.", "forms": {"A": {"r2SCAN_energy_eV": 0.0, "is": "As 0.7 Å from a site of O, with a displaced O atom 1.9 Å from it. Nearest to the guest are 1 O at 1.88 Å."}, "B": {"r2SCAN_energy_eV": 0.05, "is": "As 1.0 Å from a site of O, with a displaced O atom 1.9 Å from it. Nearest to the guest are 1 O at 1.89 Å."}, "C": {"r2SCAN_energy_eV": 0.14, "is": "As 0.5 Å from a site of O, with a displaced O atom 1.9 Å from it. Nearest to the guest are 1 O at 1.91 Å."}, "D": {"r2SCAN_energy_eV": 0.16, "is": "As between the sites. Nearest to the guest are 1 O at 1.92 Å."}, "E": {"r2SCAN_energy_eV": 0.23, "is": "As between the sites. Nearest to the guest are 1 O at 1.87 Å and 1 O at 2.33 Å."}, "F": {"r2SCAN_energy_eV": 0.25, "is": "As 0.9 Å from a site of O, with a displaced O atom 1.9 Å from it. Nearest to the guest are 1 O at 1.91 Å and 1 O at 2.31 Å."}, "G": {"r2SCAN_energy_eV": 0.4, "is": "As between the sites, with a displaced O atom 2.5 Å from it. Nearest to the guest are 1 O at 1.99 Å and 1 Hf at 2.43 Å."}}, "hops": [{"hop": 1, "between": ["G", "B"], "largest_moves": "O by 1.6 Å and As by 1.4 Å", "r2SCAN_energies_along_it_eV": [0.4, 0.53, 0.56, 0.37, 0.25, 0.22, 0.18, 0.05], "is_the_highest": true}, {"hop": 2, "between": ["G", "F"], "largest_moves": "O by 1.7 Å, As by 1.4 Å and O by 1.2 Å", "r2SCAN_energies_along_it_eV": [0.4, 0.52, 0.53, 0.54, 0.48, 0.35, 0.25]}, {"hop": 3, "between": ["B", "F"], "largest_moves": "O by 1.0 Å and As by 0.5 Å", "r2SCAN_energies_along_it_eV": [0.05, 0.18, 0.34, 0.29, 0.25]}], "a_sequence_of_hops_that_repeats": [1, 2, 3], "at_the_highest_saddle": "Nearest to the guest are 1 O at 1.86 Å.", "r2SCAN_top_of_the_lowest_path_found_that_passes_through_A_as_relaxed_eV": 0.65}, "r2SCAN_as_relaxed_by_sites_in_the_supercell_eV": {"96": 0.62, "288": 0.56, "96, for the larger cell's form and saddle": 0.61}, "structures": {"about": "The cells are the host's r²SCAN ones. The atoms are those within 4.5 Å of the guest, in Å from it, as r²SCAN relaxed them. The saddle needn't lie beside the lowest form.", "space_group": "Pca2_1 (29)", "conventional_cell_ang": [[5.246, 0.0, 0.0], [0.0, 5.03, 0.0], [0.0, 0.0, 5.059]], "supercell_ang": [[10.493, 0.0, 10.118], [10.493, 0.0, -10.118], [0.0, 15.091, -10.118]], "lowest_form": ["As 0.00 0.00 0.00", "O -0.27 1.31 -1.32", "O 0.59 -1.85 1.47", "Hf 2.37 -0.17 0.69", "Hf -0.63 -0.55 -2.41", "Hf -1.03 2.35 0.36", "O 0.29 -2.32 -1.34", "O 1.31 0.45 2.46", "O -2.20 -1.40 -1.10", "Hf -0.59 -0.45 2.76", "Hf -0.95 -2.77 0.20", "O 2.56 1.40 -0.48", "O -2.19 -1.45 1.50", "O -1.46 1.35 2.29", "O -2.75 1.28 -0.36", "O 1.13 0.49 -3.14", "O 0.47 3.20 1.55", "O 3.21 -1.41 -0.91", "Hf -3.61 -0.48 0.23", "Hf 1.86 2.18 -2.27", "O 0.74 3.45 -1.01", "O -1.73 1.00 -3.32", "O 3.30 -1.60 1.70", "Hf 1.99 -2.81 -2.25", "O 0.45 -1.83 -3.70", "Hf 2.02 2.29 2.88", "O 3.68 1.07 1.91", "O -2.03 3.65 -1.00", "O 0.61 -1.85 4.03", "Hf 2.02 -2.86 2.82", "O -2.20 -1.56 -3.59", "Hf -3.21 2.21 -2.25"], "highest_saddle": ["As 0.00 0.00 0.00", "O 0.06 -0.71 -1.71", "Hf -0.44 -2.33 -0.34", "Hf 2.33 0.98 -0.09", "O 1.75 0.06 2.00", "Hf -0.11 0.91 2.53", "O -2.37 -1.01 -0.94", "O 1.15 2.10 -1.50", "O -1.51 1.83 -1.54", "O -0.89 -0.96 2.53", "O 1.05 2.41 1.12", "O -1.76 1.95 1.13", "Hf -0.18 0.90 -2.94", "Hf -3.00 0.79 -0.19", "Hf -0.45 3.13 -0.16", "O 2.94 -0.78 -0.92", "O 0.94 -2.86 1.07", "O 1.18 -2.99 -1.53", "O -1.71 -3.18 1.04", "Hf 2.49 -1.78 2.36", "O -3.52 -0.13 1.67", "O 1.60 -0.10 -3.61", "O -1.22 -0.66 -3.80", "Hf 2.41 -1.74 -2.74", "Hf -2.74 -1.83 2.42", "O -1.65 -3.39 -1.62", "O 3.65 1.91 1.13", "Hf -2.77 -1.82 -2.78", "O -1.56 1.85 3.66", "O 1.09 2.31 3.65", "O 3.77 1.90 -1.45", "O 0.36 0.06 4.47"]}, "warnings_in_any_run_including_those_set_aside": {"cutoff_below_recommended": "The cutoff of 420 eV is below the recommended 500 eV.", "changed_orbitals": "An atom's p, d or f electrons moved to other orbitals or atoms between two SCF runs.", "neb_end_point": "The last end point is at least 0.116 eV higher than another geometry on the same side of the energy maximum, so the barrier from this end point is underestimated.", "barrier_in_doubt": "The path is highest at an end point, so it has no barrier, to the accuracy of force_tolerance.", "lost_moment": "An atom or the cell lost its initial magnetic moment."}, "run_times": ["a first look at one charge, with several r²SCAN relaxations side by side, in our DFT code (97 atoms): 305 s on 16 vCPUs (AMD EPYC).", "a stretch of the search, which is many r²SCAN relaxations and elastic bands, in our DFT code, 9 runs (97 to 289 atoms): 397 to 7,068 s each on 16 vCPUs (AMD EPYC).", "r²SCAN single point, in our DFT code, 2 runs (97 atoms): 33 to 35 s each on 16 vCPUs (AMD EPYC).", "r²SCAN single point, at the higher cutoff and on the finer mesh, in our DFT code, 6 runs (289 atoms): 184 to 251 s each on 16 vCPUs (AMD EPYC, Intel Xeon).", "relaxations in r²SCAN and then in HSE06, in our DFT code, 3 runs (97 atoms): 135 to 172 s each on 16 vCPUs (AMD EPYC).", "elastic bands in r²SCAN and then in HSE06, with their ends' relaxations, in our DFT code, 3 runs (97 atoms): 1,031 to 1,079 s each on 16 vCPUs (AMD EPYC).", "HSE06 single point, in our DFT code (97 atoms): 113 s on 16 vCPUs (AMD EPYC).", "r²SCAN single points that test a closed shell against spin-polarised states, in our DFT code (289 atoms): 522 s on 16 vCPUs (AMD EPYC).", "r²SCAN and HSE06 single points that test a closed shell against spin-polarised states, in our DFT code, 2 runs (97 atoms): 351 to 391 s each on 16 vCPUs (AMD EPYC)."]}